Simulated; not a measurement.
{"formula": "SmMgGa", "space_group": "P-62m", "property": "plasma frequency and Fermi velocity", "method": {"name": "r²SCAN", "program": "Our DFT code and BoltzTraP2 26.3.1", "known_error": "In our tests on 28 metals, its plasma frequencies missed the measured ones by 13% in the median and were mostly too high, most of all in the magnets Fe and FeSn, at 1.7 and 2.6 times the measured."}, "notes": ["BoltzTraP2 interpolated the bands from 231 irreducible k-points. The sums over the Fermi surface are at 300 K, without spin–orbit coupling. The plasma frequency is Drude's, unscreened. All electrons are taken to have one mean free path λ, which isn't calculated. Correlations that make electrons heavier are left out.", "The remaining notes are on the crystal's structure and ground state.", "Sm is calculated as trivalent, with its 4f electrons held in the core, so their moment and levels are left out. Its PAW file is pslibrary's, regenerated with an added f projector that was set by agreement with VASP."], "caution": "Some of these results are doubtful; see the notes after them.", "structure": {"cell": {"a": 7.37, "c": 4.483}, "sites": [["Sm", "3f", 0.4243, 0, 0], ["Mg", "3g", 0.7573, 0, 0.5], ["Ga", "1a", 0, 0, 0], ["Ga", "2d", "1/3", "2/3", 0.5]], "relaxed_in": "r²SCAN", "starting_structure": "a measured one from the Crystallography Open Database"}, "values": {"plasma_frequency_eV": 1.27, "rms_fermi_velocity_1e5_m_per_s": 3.86, "resistivity_times_mean_free_path_1e-16_ohm_m2": 125, "lowest_plasma_frequency_eV": 0.98, "highest_plasma_frequency_eV": 1.71, "resistivity_times_mean_free_path_along_best_axis_1e-16_ohm_m2": 72.2, "resistivity_times_mean_free_path_along_worst_axis_1e-16_ohm_m2": 198}, "ground_state": {"method": "r²SCAN", "program": "our DFT code", "energy_above_hull_meV_per_atom": 0, "magnetic_order_without_4f_moments": "none"}, "notes_on_the_results": {"notes": ["The plasma frequency is 0.98 eV in the ab plane and 1.71 along c, with a root mean square of 1.27. On their own k-mesh, these sums have 0.097 states per eV and atom at the Fermi level.", "The resistivity times λ is 198 × 10⁻¹⁶ Ω m² in the ab plane and 72.2 along c, with a harmonic mean of 125.", "In this method it has few carriers, whose number rests on a slight overlap of the bands, so these figures are only rough.", "The remaining notes are on the crystal's structure and ground state.", "Learned potentials relaxed some other structures of this formula and put them higher, and DFT didn't calculate them, so one may still be lower."]}, "run_times": {"this_property": ["Our DFT code, r²SCAN single point with band energies, 2 runs (9 atoms, 243 k-points): 20 s (bands at 48 k-points) and 28 s (bands at 96 k-points) on 4 vCPUs (AMD EPYC).", "Our DFT code, r²SCAN single point with band energies, 3 runs (9 atoms, 243 k-points): from 13 s (bands at 231 k-points) to 29 s (bands at 320 k-points) on 16 vCPUs (AMD EPYC), summing to 58 s.", "BoltzTraP2, band interpolation and Boltzmann transport, 3 runs (9 atoms, 6 bands): from 3 s (48 irreducible k-points) to 5 s (231 irreducible k-points) on 4 vCPUs (AMD EPYC), summing to 11 s.", "Together these used 19 vCPU-minutes."]}}